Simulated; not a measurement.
{"material": "amorphous Al₅₆Hf₄₄ oxide", "family": "amorphous high-κ oxides", "design": {"base": "Al", "second": "Hf", "second_percent": 44, "third": null, "third_percent": 0, "fourth": null, "fourth_percent": 0, "nitrogen": 0}, "nominal_atomic_percent": {"Al": 20.59, "Hf": 16.18, "O": 63.24}, "method": "One cell of this glass, which learned potentials quenched from the melt and DFT then relaxed. One cell's values scatter about the glass's. Springs kept the hot anions from pairing. So fast a quench leaves more disorder than a real glass has, and the composition may really crystallise or unmix. VASP then calculated the cells in r²SCAN+rVV10 at one k-point, without spin. A cell counts as relaxed if no force is over 0.15 eV/Å. A learned potential proposes how the ions follow a strain or a field, and directions in which it slides are pinned. That can leave one cell's modulus a fifth too high. The moduli are Voigt's averages, an upper bound. Neighbours are counted within 1.32 times the cation's usual distance to its three nearest anions, and their means are over the cations. The mean bond length averages each kind of bond's median. The formation energy is from the elements' crystals and molecules, whose runs had their own cutoff and k-meshes, with no correction. The electrons' responses are plain r²SCAN's. The spectrum is of independent electrons on a finer mesh, with the empty bands raised by HSE06's shift. Tauc's line is fitted where α is 30,000 to 200,000 per cm, and no gap is given where it ends well below the cells' lowest transitions. The index is at 633 nm, from ε∞ in a finite field, with that spectrum's dispersion.", "check_against_measurements": {"summary": "Against measurements on dense films and bulk glasses of oxides and oxynitrides, this method's mean error, and its root-mean-square error in a change, were: density 1% low and 5% (45 cases); Young's modulus 18% low and 21% (29 cases); index 1% high and 3% (34 cases); dielectric constant κ 3% low and 37% (76 cases); Tauc gap 13% low and 23% (31 cases, and 1 with no value). Over amorphous materials of all sorts, they were 1% high and 2% for 50 bond lengths, and 1% high and 13% for 53 coordination numbers. No formation energy or thermal conductivity was compared.", "properties": {"density": {"bar": "met", "least_change_taken_as_resolved": "12%"}, "Young's modulus": {"bar": "missed, with an error in a change of 21% (23% among films), against a bar of 11% and 64% for predicting no change", "least_change_taken_as_resolved": "26%"}, "refractive index": {"bar": "missed, with an error in a change of 4.1% among films, against a bar of 3.5% and 19% for predicting no change", "least_change_taken_as_resolved": "7%"}, "dielectric constant κ": {"bar": "missed, with an error in a change of 37% (45% among films), against a bar of 15% and 90% for predicting no change", "least_change_taken_as_resolved": "57%"}, "Tauc gap": {"bar": "missed, with an error in a change of 23%, against a bar of 9% and 39% for predicting no change", "least_change_taken_as_resolved": "26%"}, "mean bond length": {"bar": "missed, with an error in a change of 2.7% among films, against a bar of 2% and 22% for predicting no change", "least_change_taken_as_resolved": "4%"}, "mean coordination number": {"bar": "missed, with an error in a change of 13% (15% among films), against a bar of 10% and 69% for predicting no change", "least_change_taken_as_resolved": "17%"}}}, "atoms_in_the_cell": {"Al": 22, "Hf": 16, "O": 65}, "density_g_per_cm3": 6.519, "youngs_modulus_gpa": 159.163, "mean_coordination": 5.474, "mean_bond_length_angstrom": 1.968, "formation_energy_ev_per_atom": -3.474, "static_dielectric_constant": 13.978, "refractive_index": 1.898, "tauc_gap_ev": 5.739, "bulk_modulus_gpa": 130.634, "shear_modulus_gpa": 61.361, "electronic_dielectric_constant": 3.523, "hse06_gap_between_levels_at_gamma_ev": 5.686, "failures": [], "structure_from_the_learned_potential": {"cubic_cell_side_angstrom": 10.466, "positions_angstrom": {"Al": [[9.596, 5.469, 1.958], [5.491, 8.84, 6.812], [2.814, 10.175, 5.489], [6.887, 0.641, 1.936], [9.48, 7.431, 4.134], [10.132, 8.491, 1.284], [2.213, 7.255, 2.843], [4.573, 5.917, 2.368], [6.333, 1.979, 5.427], [5.011, 2.878, 0.776], [7.608, 1.715, 9.505], [1.203, 3.025, 2.494], [6.663, 4.053, 7.689], [4.974, 9.041, 3.681], [9.545, 1.077, 1.076], [9.369, 6.587, 9.801], [7.177, 8.041, 2.079], [2.844, 2.675, 9.119], [0.111, 9.984, 3.563], [4.151, 1.62, 3.436], [8.781, 2.764, 3.644], [3.79, 3.369, 6.088]], "Hf": [[2.39, 0.703, 0.791], [8.365, 6.852, 6.876], [0.657, 1.995, 5.605], [7.477, 9.073, 9.337], [9.968, 3.281, 8.495], [8.668, 10.405, 6.192], [3.83, 6.727, 5.354], [6.425, 6.013, 0.031], [3.609, 8.672, 9.591], [0.917, 0.221, 8.341], [0.846, 5.115, 5.162], [6.975, 5.182, 4.241], [3.908, 5.782, 8.319], [5.066, 0.991, 8.169], [1.623, 5.479, 0.109], [1.164, 7.674, 7.288]], "O": [[9.382, 1.284, 4.686], [10.344, 3.877, 6.571], [0.663, 1.637, 1.61], [4.61, 6.901, 9.963], [10.396, 6.033, 3.482], [1.382, 0.404, 4.365], [9.649, 10.065, 2.021], [5.88, 2.129, 9.874], [7.309, 5.165, 6.464], [9.894, 1.374, 7.205], [3.324, 0.637, 9.325], [8.404, 4.49, 2.954], [3.336, 2.555, 0.352], [6.308, 6.529, 2.313], [0.622, 4.375, 1.549], [7.374, 8.657, 7.052], [7.394, 0.468, 8.22], [7.601, 6.82, 8.868], [2.891, 6.099, 1.607], [7.901, 6.875, 4.768], [9.479, 9.15, 4.69], [2.225, 6.975, 9.184], [9.967, 6.857, 8.143], [0.202, 6.819, 0.755], [2.332, 6.042, 4.149], [4.956, 5.339, 4.032], [2.175, 5.993, 6.691], [4.7, 2.417, 4.878], [5.391, 9.392, 8.775], [3.764, 2.551, 7.659], [7.965, 3.357, 8.639], [7.327, 3.151, 4.63], [10.238, 6.853, 5.773], [2.775, 2.31, 2.733], [10.188, 9.34, 7.347], [2.181, 3.451, 5.425], [8.389, 5.669, 0.572], [5.407, 1.673, 2.125], [6.113, 2.505, 7.06], [9.306, 1.823, 9.982], [0.985, 8.528, 2.701], [6.928, 0.381, 5.346], [4.419, 7.48, 7.318], [4.47, 10.33, 6.588], [6.659, 8.091, 0.419], [1.971, 0.824, 6.66], [9.207, 8.479, 10.174], [3.955, 7.671, 3.164], [3.379, 9.449, 0.932], [8.258, 1.779, 2.227], [1.184, 2.223, 8.978], [6.419, 9.532, 2.73], [5.682, 4.866, 8.896], [2.437, 8.423, 5.581], [0.149, 3.294, 3.916], [3.94, 10.421, 3.974], [5.245, 4.576, 1.19], [2.734, 4.436, 9.244], [4.467, 4.949, 6.484], [7.473, 0.227, 0.315], [0.901, 10.208, 10.348], [5.378, 8.177, 5.151], [10.407, 4.896, 9.503], [2.218, 9.151, 8.165], [8.848, 7.686, 2.409]]}}, "structure_relaxed_by_dft": {"cubic_cell_side_angstrom": 10.457, "positions_angstrom": {"Al": [[9.595, 5.473, 1.956], [5.487, 8.837, 6.808], [2.808, 10.166, 5.491], [6.883, 0.638, 1.932], [9.48, 7.428, 4.127], [10.137, 8.496, 1.274], [2.209, 7.244, 2.846], [4.571, 5.914, 2.368], [6.324, 1.977, 5.418], [5.01, 2.875, 0.775], [7.601, 1.713, 9.489], [1.201, 3.018, 2.496], [6.647, 4.05, 7.68], [4.977, 9.031, 3.675], [9.532, 1.065, 1.068], [9.357, 6.582, 9.785], [7.181, 8.031, 2.068], [2.838, 2.668, 9.108], [0.107, 9.99, 3.563], [4.148, 1.606, 3.432], [8.772, 2.767, 3.631], [3.785, 3.367, 6.08]], "Hf": [[2.393, 0.72, 0.809], [8.361, 6.842, 6.86], [0.656, 1.996, 5.605], [7.473, 9.066, 9.32], [9.953, 3.278, 8.487], [8.659, 10.397, 6.192], [3.834, 6.719, 5.354], [6.42, 6.012, 0.026], [3.601, 8.665, 9.586], [0.897, 0.221, 8.35], [0.849, 5.114, 5.16], [6.972, 5.175, 4.233], [3.902, 5.779, 8.314], [5.053, 0.991, 8.161], [1.619, 5.47, 0.103], [1.168, 7.669, 7.285]], "O": [[9.381, 1.284, 4.671], [10.338, 3.878, 6.568], [0.649, 1.638, 1.607], [4.604, 6.898, 9.964], [10.405, 6.035, 3.477], [1.387, 0.403, 4.366], [9.629, 10.055, 2.028], [5.872, 2.119, 9.866], [7.303, 5.151, 6.453], [9.873, 1.383, 7.202], [3.31, 0.659, 9.321], [8.408, 4.493, 2.952], [3.333, 2.573, 0.353], [6.304, 6.524, 2.309], [0.626, 4.368, 1.547], [7.365, 8.649, 7.039], [7.393, 0.471, 8.2], [7.599, 6.806, 8.848], [2.888, 6.088, 1.605], [7.904, 6.864, 4.762], [9.479, 9.14, 4.691], [2.229, 6.973, 9.177], [9.962, 6.848, 8.136], [0.209, 6.818, 0.75], [2.344, 6.026, 4.146], [4.956, 5.333, 4.032], [2.18, 5.987, 6.691], [4.69, 2.41, 4.873], [5.386, 9.387, 8.767], [3.755, 2.546, 7.647], [7.948, 3.354, 8.637], [7.322, 3.144, 4.623], [10.235, 6.851, 5.769], [2.765, 2.272, 2.717], [10.161, 9.33, 7.35], [2.177, 3.446, 5.415], [8.383, 5.672, 0.575], [5.402, 1.668, 2.125], [6.103, 2.502, 7.051], [9.305, 1.802, 9.957], [0.986, 8.524, 2.7], [6.914, 0.378, 5.34], [4.412, 7.481, 7.322], [4.451, 10.319, 6.583], [6.66, 8.084, 0.41], [1.957, 0.817, 6.663], [9.2, 8.471, 10.164], [3.954, 7.662, 3.165], [3.387, 9.458, 0.942], [8.248, 1.782, 2.213], [1.177, 2.222, 8.971], [6.417, 9.518, 2.718], [5.671, 4.858, 8.89], [2.428, 8.413, 5.584], [0.146, 3.295, 3.912], [3.942, 10.404, 3.978], [5.248, 4.57, 1.198], [2.717, 4.43, 9.222], [4.466, 4.942, 6.482], [7.468, 0.227, 0.306], [0.896, 10.191, 10.361], [5.376, 8.169, 5.15], [10.383, 4.894, 9.502], [2.209, 9.155, 8.173], [8.851, 7.67, 2.4]]}}, "run_times": ["melt and quench on the learned potential PET-MAD-S 1.6 (with VASP's single points, to correct its pressure), 6 runs (98 to 103 atoms): 5,562 to 8,067 s each on 4 vCPUs (AMD EPYC).", "r²SCAN+rVV10 relaxation in VASP, 6 runs (98 to 103 atoms): 203 to 1,130 s each on 16 vCPUs (AMD EPYC, Intel Xeon).", "r²SCAN response to a field in VASP, 4 runs (98 to 103 atoms): 561 to 1,327 s each on 16 vCPUs (AMD EPYC, Intel Xeon).", "r²SCAN+rVV10 force constants in VASP, 4 runs (98 to 103 atoms): 543 to 728 s each on 16 vCPUs (AMD EPYC, Intel Xeon).", "r²SCAN+rVV10 elastic constants in VASP, 6 runs (98 to 103 atoms): 712 to 1,428 s each on 16 vCPUs (AMD EPYC, Intel Xeon).", "HSE06 levels in VASP, 4 runs (98 to 103 atoms): 159 to 242 s each on 16 vCPUs (AMD EPYC).", "r²SCAN optical spectrum in VASP, 4 runs (98 to 103 atoms): 405 to 629 s each on 16 vCPUs (AMD EPYC, Intel Xeon)."]}